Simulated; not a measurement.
{"formula": "Mn3In2Br8", "space_group": "C2/m", "property": "Bader charges", "method": {"name": "r²SCAN+U+rVV10 (U = 1.7 eV on Mn), with Bader's analysis of the density", "program": "our DFT code", "known_error": "In our tests on over 100 crystals, our DFT code's and VASP's mean charges of an element differed by 0.01 e in the median, and by about 0.3 e at most, in perchlorates, where our DFT code's match a calculation with all the electrons."}, "notes": ["A Bader charge is not an oxidation state: in a salt it's usually smaller, and in an alloy it also counts how the atoms share the space.", "Our own script averages the atoms' charges, and gives any maximum of the density on a bond between two like atoms of a non-metal or metalloid to those atoms.", "The remaining notes are on the crystal's structure and ground state.", "In our tests on five chlorides and bromides, the gap in r²SCAN with a U was up to 1.5 eV too narrow.", "r²SCAN+U+rVV10 can choose the wrong magnetic order, or give one to a crystal that really has none."], "structure": {"cell": {"a": 15.837, "b": 7.842, "c": 6.859, "beta": 106.95}, "sites": [["Mn", "2a", 0, 0, 0], ["Mn", "4h", 0, 0.2591, 0.5], ["In", "4i", 0.2641, 0, 0.8361], ["Br", "4i", 0.0996, 0, 0.3981], ["Br", "4i", 0.3918, 0, 0.5569], ["Br", "8j", 0.0967, 0.24, 0.8924]], "relaxed_in": "r²SCAN+U+rVV10 (U = 1.7 eV on Mn)", "starting_structure": "a calculated one from the Alexandria database"}, "values": {"mean_charges_e": {"Mn": 1.36, "In": 0.76, "Br": -0.7}, "mean_basin_volumes_Å3": {"Mn": 12.3, "In": 32.7, "Br": 36.4}}, "ground_state": {"method": "r²SCAN+U+rVV10", "program": "our DFT code", "energy_above_hull_meV_per_atom": 48, "magnetic_order": "antiferromagnetic"}, "notes_on_the_results": {"notes": ["The basins leave out 3% of the cell, where the density is under 0.001 electrons per bohr³."]}, "run_times": {"this_property": ["Our DFT code, r²SCAN+U+rVV10 single point with Bader charges (26 atoms, 64 k-points, spin-polarised): 2.8 min on 16 vCPUs (Intel Xeon)."]}}